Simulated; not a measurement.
{"property": "binding energies and charge levels of a defect pair", "host": "orthorhombic Si₂N₂O", "formula": "Si2N2O", "space_group": "Cmc2_1", "defect": "a vacancy of O next to an interstitial H", "symbol": "v_O–H_i", "method": "The defects' values and the gaps are calculated by DFT, and not measured. The main ones are the hybrid HSE06's, with PBE0's and r²SCAN's beside them where those were obtained. The program is the DFT code, a plane-wave PAW code, at 420 eV, with one mean-value k-point in each supercell. In every functional the cell is held at r²SCAN's lattice, and the host's sites and the distances between them are r²SCAN's. At each charge r²SCAN relaxed many starts in the small cell (sites, bonds made or broken, spins and random moves), and the best of those in the main cell. HSE06 then relaxed the best few at the charges that might be stable, with further starts where a carrier might settle on one atom. PBE0, whose gap is wider, relaxed HSE06's lowest states again. Charged cells have Kumagai and Oba's correction (Phys. Rev. B 89, 195205), by our own code, with the static permittivity. Band edges are the perfect crystal's in the same functional, a hybrid's from a coarse mesh plus r²SCAN's change to a fine one, and they aren't shifted to the measured gap. As a check of the size, r²SCAN's lowest structures were relaxed again in the large cell. There is no spin–orbit coupling, dispersion term or vibrational energy. Each run's spin is collinear and fixed. Open shells with no net spin were tried only on dangling bonds in a covalent crystal, or where some moments had turned over by themselves. Holes on separate anions were mostly tried only with parallel spins, so their net spin is undecided.", "known_error": "Against 60 measured levels of pairs, most of them in Si and none a deep one in an oxide, this method's HSE06 missed by 0.09 eV on average and by at most 0.42, so close levels or spins may be in the wrong order, and 14 of the 60 came out metastable or at or beyond a band's edge. Against 18 measured binding energies HSE06 missed by 0.21 eV on average and by at most 0.74, nearly always binding too strongly. Other functionals' values weren't checked against measurements. Levels in wide-gap oxides and nitrides are probably less sure, since they move with the share of exact exchange. The large cell moved about 95% of r²SCAN's levels and bindings by 0.09 eV or less, though it tends to move a layered host's further. Searching 61 defects again, with three times the random moves, found a lower state in HSE06 for 5 of them, by 0.2 to 0.5 eV, and at 7 of 183 stable charges.", "definitions": "The two parts are nearest neighbours of their kinds of site, and an interstitial lies beside its partner or on an atom beside it. A binding energy is the separate parts' energy less the pair's, so it's positive where they attract. At a fixed charge the parts share it in the cheapest way that their counted states allow, which may leave a hole (h⁺) or an electron (e⁻) to the crystal. At a given Fermi level each has its own stable charge, and electrons come and go at that level. A neutral defect is the lowest of its neutral state and its charged ones with their carriers given to the crystal, at the band's edge or self-trapped. Each charge has the lowest sites, shape and spin that were found for it, so a level may join states on unlike sites. Levels are thermodynamic. Stable charges, structures and unlabelled values are HSE06's. A level at or just beyond an edge is of a localised state, and may lie inside the real gap, above all where HSE06's is too narrow. Another functional's values are for the same charges, from its own valence band, and may lie outside its own gap. They're left out where no such state was obtained in it, or its lowest isn't counted. A state isn't counted if a carrier has over 30% of its weight spread on the far half of the atoms, so shallow, hydrogen-like levels are missing, and such a donor or acceptor shows as charged across the gap. Nor is one in which the host breaks down at an extreme charge, by joining its anions with more holes than the parts bring or by further atoms leaving their sites, though most that have a milder charge's shape do count, as do most pairs with v_O at +2. Such states weren't searched in full. A state's energy is its cell's less the perfect cell's, with its electrons exchanged at the valence band's top and no reservoir for its atoms. Its nearest atoms are in Å from its middle. An atom's moment is the spin in its share of the cell, which can be a neighbour's dangling bond's. A small v is a vacancy.", "notes_with_values_in_HSE06_unless_they_name_another_method": ["Some of these results are doubtful; see the notes after them."], "band_gap_eV": {"HSE06": 6.61, "PBE0": 7.36, "r2SCAN": 5.61}, "binding_energies": {"at_fixed_charge": [{"reaction": "v_O(+2) + H_i(+1) → v_O–H_i(+3)", "binding_eV": {"HSE06": -1.81, "PBE0": -1.82, "r2SCAN": -1.79, "r2SCAN_in_the_large_cell": -1.79}}, {"reaction": "v_O(0) + H_i(+1) → v_O–H_i(+1)", "binding_eV": {"HSE06": 0.82, "PBE0": 0.82, "r2SCAN": 0.9, "r2SCAN_in_the_large_cell": 0.9}}, {"reaction": "v_O(0) + H_i(-1) → v_O–H_i(-1)", "binding_eV": {"HSE06": 0.96, "PBE0": 0.96, "r2SCAN": 0.96, "r2SCAN_in_the_large_cell": 0.95}}, {"reaction": "v_O(-1) + H_i(-1) → v_O–H_i(-2)", "binding_eV": {"HSE06": 0.24, "PBE0": 0.24, "r2SCAN": 0.28, "r2SCAN_in_the_large_cell": 0.28}}], "by_fermi_level_in_HSE06": [{"fermi_level": "the valence band's top", "reaction": "v_O(+2) + H_i(+1) → v_O–H_i(+3)", "binding_eV": {"HSE06": -1.81}}, {"fermi_level": "mid-gap", "reaction": "v_O(0) + H_i(+1) → v_O–H_i(+1)", "binding_eV": {"HSE06": 0.82}}, {"fermi_level": "the conduction band's bottom", "reaction": "v_O(-2) + H_i(-1) → v_O–H_i(-2) + e⁻", "binding_eV": {"HSE06": -0.1}}], "between_neutral_defects_in_HSE06": {"binding_eV": {"HSE06": 1.36}, "with_their_carriers_in_the_crystal": []}}, "stable_charges_in_HSE06": [3, 1, -1, -2], "charge_transition_levels": [{"transition": "(+3/+1)", "above_valence_band_eV": {"HSE06": 0.01, "PBE0": 0.4, "r2SCAN": -0.7, "r2SCAN_in_the_large_cell": -0.7}, "below_conduction_band_in_HSE06_eV": 6.59}, {"transition": "(+1/-1)", "above_valence_band_eV": {"HSE06": 3.75, "PBE0": 4.14, "r2SCAN": 3.08, "r2SCAN_in_the_large_cell": 3.08}, "below_conduction_band_in_HSE06_eV": 2.85}, {"transition": "(-1/-2)", "above_valence_band_eV": {"HSE06": 6.46, "PBE0": 6.86, "r2SCAN": 5.7, "r2SCAN_in_the_large_cell": 5.7}, "below_conduction_band_in_HSE06_eV": 0.14}], "levels_of_metastable_charges_between": [{"transition": "(+3/+2)", "above_valence_band_eV": {"HSE06": 0.65, "r2SCAN": -0.14}, "below_conduction_band_in_HSE06_eV": 5.96}, {"transition": "(+1/0)", "above_valence_band_eV": {"HSE06": 3.87, "r2SCAN": 3.21}, "below_conduction_band_in_HSE06_eV": 2.73}, {"transition": "(0/-1)", "above_valence_band_eV": {"HSE06": 3.64, "r2SCAN": 2.95}, "below_conduction_band_in_HSE06_eV": 2.97}], "levels_at_or_just_beyond_an_edge_in_HSE06": [{"transition": "(-2/-3)", "above_valence_band_eV": {"HSE06": 6.9, "r2SCAN": 6.2}, "below_conduction_band_in_HSE06_eV": -0.29}], "parts_alone": {"v_O": {"stable_charges_in_HSE06": [2, 0, -1, -2], "charge_transition_levels": [{"transition": "(+2/0)", "above_valence_band_eV": {"HSE06": 1.33, "PBE0": 1.72, "r2SCAN": 0.65, "r2SCAN_in_the_large_cell": 0.65}, "below_conduction_band_in_HSE06_eV": 5.28}, {"transition": "(0/-1)", "above_valence_band_eV": {"HSE06": 5.75, "PBE0": 6.15, "r2SCAN": 5.02, "r2SCAN_in_the_large_cell": 5.03}, "below_conduction_band_in_HSE06_eV": 0.86}, {"transition": "(-1/-2)", "above_valence_band_eV": {"HSE06": 6.27, "PBE0": 6.66, "r2SCAN": 5.6, "r2SCAN_in_the_large_cell": 5.62}, "below_conduction_band_in_HSE06_eV": 0.34}], "levels_of_metastable_charges_between": [{"transition": "(+2/+1)", "above_valence_band_eV": {"HSE06": 1.67, "PBE0": 2.07, "r2SCAN": 0.87, "r2SCAN_in_the_large_cell": 0.88}, "below_conduction_band_in_HSE06_eV": 4.93}, {"transition": "(+1/0)", "above_valence_band_eV": {"HSE06": 0.99, "PBE0": 1.37, "r2SCAN": 0.43, "r2SCAN_in_the_large_cell": 0.42}, "below_conduction_band_in_HSE06_eV": 5.62}]}, "H_i": {"stable_charges_in_HSE06": [1, -1], "charge_transition_levels": [{"transition": "(+1/-1)", "above_valence_band_eV": {"HSE06": 3.82, "PBE0": 4.21, "r2SCAN": 3.11, "r2SCAN_in_the_large_cell": 3.1}, "below_conduction_band_in_HSE06_eV": 2.78}], "levels_of_metastable_charges_between": [{"transition": "(+1/0)", "above_valence_band_eV": {"HSE06": 4.41, "r2SCAN": 3.59}, "below_conduction_band_in_HSE06_eV": 2.19}, {"transition": "(0/-1)", "above_valence_band_eV": {"HSE06": 3.23, "r2SCAN": 2.62}, "below_conduction_band_in_HSE06_eV": 3.38}]}}, "states": [{"method": "HSE06", "charge": 3, "stable_for_fermi_levels_eV": [0.0, 0.01], "net_spin_μB": 0, "structure": "One H lies between the sites, with 1 N at 1.03 Å. A 2-fold site of O is empty, 2.43 Å from the H.", "energy_eV": {"HSE06": 551.822}, "of_which_Kumagai_Oba_correction_eV": 2.242, "nearest_atoms": ["H -0.46 1.12 0.05", "N -1.37 0.79 0.41", "Si -1.68 -0.73 -0.38", "Si 2.63 -0.70 -0.34", "Si -1.10 0.88 2.25", "Si -2.50 2.12 -0.36", "O 0.48 1.17 2.25"]}, {"method": "HSE06", "charge": 2, "stable_for_fermi_levels_eV": null, "net_spin_μB": 1, "structure": "One H lies between the sites, with 1 N at 1.03 Å. A 2-fold site of O is empty, 2.56 Å from the H. Its largest moments, in μB, are 0.43 on Si and 0.17 on Si.", "energy_eV": {"HSE06": 552.469}, "of_which_Kumagai_Oba_correction_eV": 0.986}, {"method": "HSE06", "charge": 1, "stable_for_fermi_levels_eV": [0.01, 3.75], "net_spin_μB": 0, "structure": "One H lies on a 2-fold site of O, with 2 Si at 1.70 Å.", "energy_eV": {"HSE06": 551.848}, "of_which_Kumagai_Oba_correction_eV": 0.232, "nearest_atoms": ["H 0.00 -0.07 -0.05", "Si -1.68 -0.30 -0.22", "Si 1.68 -0.30 -0.22"]}, {"method": "HSE06", "charge": 0, "stable_for_fermi_levels_eV": null, "net_spin_μB": 1, "structure": "One H lies on a 2-fold site of O, with 1 Si at 1.54 Å. Its largest moments, in μB, are 0.35 on Si, 0.22 on H and 0.12 on Si.", "energy_eV": {"HSE06": 555.719}, "of_which_Kumagai_Oba_correction_eV": 0}, {"method": "HSE06", "charge": -1, "stable_for_fermi_levels_eV": [3.75, 6.46], "net_spin_μB": 0, "structure": "One H lies between the sites, with 1 Si at 1.55 Å. A 2-fold site of O is empty, 1.59 Å from the H. Of the host's other atoms, these have drawn together: Si–Si from 3.14 to 2.46 Å.", "energy_eV": {"HSE06": 559.356}, "of_which_Kumagai_Oba_correction_eV": 0.285, "nearest_atoms": ["H -0.24 0.62 -0.43", "Si -0.89 -0.69 0.07", "Si 1.54 -1.01 0.20", "N -2.12 0.29 0.96"], "next_state_found": {"method": "HSE06", "higher_by_eV": {"HSE06": 0.04}, "net_spin_μB": 0, "structure": "One H lies between the sites, with 1 Si at 1.61 Å. A 2-fold site of O is empty, 1.45 Å from the H. Of the host's other atoms, these have drawn together: Si–Si from 3.14 to 2.45 Å."}}, {"method": "HSE06", "charge": -2, "stable_for_fermi_levels_eV": [6.46, 6.61], "net_spin_μB": 1, "structure": "One H lies between the sites, with 1 Si at 1.56 Å. A 2-fold site of O is empty, 1.53 Å from the H. Of the host's other atoms, these have drawn together: Si–Si from 3.14 to 2.29 Å. Its largest moments, in μB, are 0.31 on Si and 0.22 on Si.", "energy_eV": {"HSE06": 565.819}, "of_which_Kumagai_Oba_correction_eV": 1.089, "nearest_atoms": ["H -0.22 -0.64 -0.35", "Si -0.83 0.71 0.12", "Si 1.44 1.06 0.10"], "next_state_found": {"method": "HSE06", "higher_by_eV": {"HSE06": 0.14}, "net_spin_μB": 1, "structure": "One H lies between the sites, with 1 Si at 1.62 Å. A 2-fold site of O is empty, 1.39 Å from the H. Of the host's other atoms, these have drawn together: Si–Si from 3.14 to 2.26 Å. Its largest moments, in μB, are 0.31 on Si and 0.26 on Si."}}, {"method": "HSE06", "charge": -3, "stable_for_fermi_levels_eV": null, "net_spin_μB": 0, "structure": "One Si lies between the sites, with 1 H at 1.52 Å, 1 N at 1.88 Å and 1 Si at 2.30 Å. One H lies between the sites, with 1 Si at 1.52 Å. A 2-fold site of O is empty, 1.12 Å from the Si and 1.88 Å from the H. A 4-fold site of Si is empty, 1.77 Å from the Si and 2.73 Å from the H. The two empty sites are 1.62 Å apart. Those two atoms are 1.52 Å apart.", "energy_eV": {"HSE06": 572.717}, "of_which_Kumagai_Oba_correction_eV": 2.444}], "search": {"charges_tried": [-3, -2, -1, 0, 1, 2, 3], "r2SCAN_relaxations_in_the_small_cell": 433, "r2SCAN_relaxations_in_the_main_cell": 48, "HSE06_relaxations": 23}, "host_crystal": {"lattice": "relaxed in r²SCAN", "primitive_cell_Å": ["0.0000 0.0000 4.8561", "4.4422 2.7507 0.0000", "-4.4422 2.7507 0.0000"], "atoms_Å": ["Si -2.8714 3.5795 4.8557", "Si 2.8714 1.9219 2.4276", "Si 2.8714 3.5795 4.8557", "Si -2.8714 1.9219 2.4276", "O 0.0000 1.1598 0.2482", "O 0.0000 4.3416 2.6763", "N -2.5025 3.4336 3.1812", "N 2.5025 2.0679 0.7531", "N 2.5025 3.4336 3.1812", "N -2.5025 2.0679 0.7531"], "static_permittivity_in_r2SCAN_xx_yy_zz": [5.3, 6.1, 6.4], "supercells": {"small": {"atoms": 80, "nearest_image_Å": 10.4}, "main": {"atoms": 160, "nearest_image_Å": 13.5, "matrix": [[-2, 2, 1], [-2, -2, -1], [0, -2, 1]], "k_point": [0.23, 0.27, -0.25]}, "large": {"atoms": 320, "nearest_image_Å": 17.2}}}, "notes_on_the_results": {"notes_with_values_in_HSE06_unless_they_name_another_method": ["v_O–H_i(+3) was, in r²SCAN, 0.40 eV lower with its parts further apart, which isn't counted.", "v_O–H_i(+1) is simply that atom on the vacancy's site.", "v_O–H_i(0) is simply that atom on the vacancy's site.", "v_O–H_i(-3) has more of the host's atoms off their sites than at +3, so its further carriers may be held by the rearranged host as much as by the defect.", "H_i(-3) has a state in which atoms of the host have left their sites to take the further electrons, which isn't counted. It would lie under the more positive charges for a Fermi level above 6.51 eV."]}, "run_times": ["search of many r²SCAN relaxations, four at a time, in the small cell, 12 runs (79 to 81 atoms): 674 to 1,585 s each on 16 vCPUs (AMD EPYC, Intel Xeon).", "r²SCAN relaxation, in the main cell, 49 runs: 28 to 215 s each on 8 vCPUs (AMD EPYC, Intel Xeon).", "HSE06 band edges, in the primitive cell (10 atoms): 25 s on 32 vCPUs (AMD EPYC).", "r²SCAN band edges, in the primitive cell, 2 runs (10 atoms): 5 to 22 s each on 32 vCPUs (AMD EPYC).", "HSE06 relaxation, in the main cell, 24 runs: 5 to 16 s each on one H100.", "r²SCAN relaxation, in the large cell, 5 runs: 4 to 8 s each on one H100.", "PBE0 relaxation, in the main cell, 5 runs: 5 to 7 s each on one H100.", "PBE0 band edges, in the primitive cell (10 atoms): 18 s on 32 vCPUs (AMD EPYC)."]}